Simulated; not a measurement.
{"formula": "Pd3P2S8", "space_group": "P-3m1", "property": "vacancy", "of": {"defect": "Pd vacancy", "charge": 0}, "method": {"name": "r²SCAN+rVV10 supercell, relaxed in a fixed cell", "program": "dft", "known_error": "In 25 pure metals the vacancy's energy was 0.3 eV from the measured one on average and up to 1.1 eV off, and five vacancies other than O's in compounds with a gap were 0.2 to 1.1 eV too low; no alloy or metallic compound was checked, and of magnetic compounds only two oxides, whose O vacancies were 0.3 and 0.9 eV too high."}, "notes": ["It is in a supercell of 78 atoms that repeats every 11.9 Å.", "In the compound the chemical potential of Pd is at most its element's, and wherever it is lower, the vacancy costs less by as much.", "Only the neutral defect was calculated, though in a crystal with a gap a charged one may cost less.", "The remaining notes are on the crystal's structure and ground state.", "The gap in r²SCAN+rVV10 is typically 20 to 30% too narrow, by our tests."], "caution": "Some of these results are doubtful; see the notes after them.", "structure": {"cell": {"a": 6.882, "c": 7.242}, "sites": [["Pd", "3e", 0.5, 0, 0], ["P", "2d", "1/3", "2/3", 0.3333], ["S", "2d", "1/3", "2/3", 0.5972], ["S", "6i", 0.1794, 0.8206, 0.1872]], "relaxed_in": "r²SCAN+rVV10", "starting_structure": "a measured one from the Crystallography Open Database"}, "values": {"formation_energy_with_its_atom_put_in_its_element_eV": 2.69, "element_as": "fcc Pd (space group Fm-3m, ferromagnetic in r²SCAN+rVV10, unlike the real metal; the moments lower that metal by about 10 meV per Pd atom)", "change_of_net_moment_muB": 0.0}, "ground_state": {"method": "r²SCAN+rVV10", "program": "dft", "energy_above_hull_meV_per_atom": 0, "magnetic_order": "none"}, "notes_on_the_results": {"notes": ["With no atom moved, it would take 2.91 eV in a run without spin, and perhaps far less with spin.", "Relaxing moves the nearest atoms: 4 S by 0.04 Å inwards.", "The crystal's gap in r²SCAN+rVV10 is 1.69 eV, and the vacancy leaves 2.0 empty states about 0.3 eV above the valence band.", "A learned potential (PET-OMat) gave DFT its first guess, and found no other low minimum by pushing the atoms around this vacancy. Two further starting structures for DFT had a new bond between two of the vacancy's anions. Those gave no clearly lower form. Also relaxed: the same site from a starting structure with bonded anions, 0.43 eV higher (its largest move is S's 0.56 Å, its shortest new contact is S–S at 2.24 Å and its highest filled level lies about 0.5 eV above the valence band). A hybrid might put the form with bonded anions lowest, since a functional without exact exchange favours holes that are spread out. HSE with 34.5% exact exchange and spin–orbit coupling puts the Te–Te pair of CdTe's Cd vacancy 0.52 eV under the tetrahedral form (Kavanagh et al., arXiv:2103.00984)."]}, "run_times": {"this_property": ["The learned potential PET-OMat, relaxations of a supercell with a vacancy (77 atoms, 1 defect position): 87 s on 16 vCPUs (AMD EPYC).", "r²SCAN+rVV10 relaxation in a fixed cell, 4 runs (3 k-points): from 21 s (78 atoms, 6 steps) to 34 s (77 atoms, 7 steps) on 16 vCPUs (AMD EPYC), summing to 1.8 min.", "r²SCAN+rVV10 single point, 8 runs (77 atoms): from 14 s (3 k-points) to 81 s (3 k-points, spin-polarised) on 16 vCPUs (AMD EPYC), summing to 4.2 min.", "r²SCAN+rVV10 single point, 2 runs (13 atoms): 7 s (18 k-points) and 11 s (72 k-points) on 4 vCPUs (AMD EPYC).", "Together these used 2.0 vCPU-hours.", "Its runs, timed or not, include those on the perfect crystal, but not any shared ones behind its element's energy."]}}